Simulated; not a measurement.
{"formula": "Ba5Au2In", "space_group": "I4/mcm", "property": "surface energy and work function", "of": {"face": "(1 0 1)", "termination": "half a plane of Ba, with Ba at 0.24 Å and Au at 0.96 Å beneath it as cut"}, "method": {"name": "r²SCAN on a slab", "program": "dft"}, "notes": ["The cut leaves half of one plane on each side, and a face that ends in a whole plane can have very different values.", "The cut breaks 9.7 Ba–Ba (4.01 to 4.31 Å), 7.3 Ba–Au (3.46 to 3.57 Å), 6.1 Ba–In (3.79 to 4.00 Å) and 1.2 Au–Au (3.11 Å) bonds per nm², for the two new faces together.", "The slab is bare and stoichiometric. A learned potential (PET-OMat) chose its cut and starting positions, from which r²SCAN relaxed it.", "The values leave out spin–orbit coupling."], "caution": "Some of these results are doubtful; see the notes after them.", "structure": {"cell": {"a": 8.989, "c": 16.004}, "sites": [["Ba", "4c", 0, 0, 0], ["Ba", "16l", 0.1694, 0.6694, 0.1386], ["Au", "8h", 0.3776, 0.8776, 0], ["In", "4a", 0, 0, 0.25]], "relaxed_in": "r²SCAN", "starting_structure": "a calculated one from the Alexandria database", "slab": {"atoms": 64, "thickness_A": 15.7, "surface_cell": {"a": 10.22, "b": 16.31, "gamma": 98.2}}}, "values": {"surface_energy_J_per_m2": null, "work_function_eV": null}, "ground_state": {"method": "r²SCAN", "program": "dft", "energy_above_hull_meV_per_atom": 1, "magnetic_order": "ferromagnetic", "kind_of_order_is_decided_in_this_method": false}, "notes_on_the_results": {"notes": ["More than 3.5 Å below the face, neighbouring atoms move 0.5 Å against each other as the slab relaxes, so it may no longer be a piece of this crystal. So its figures are unreliable, and none is given as a value.", "The remaining notes are on the crystal's structure and ground state.", "The magnetic order is undecided, since no order with opposed spins was tried. DFT often gives a metal weak moments that the real one lacks, so this one's may not be real."], "on_the_method": {"known_error": "None applies, since it gives no value."}}, "run_times": {"this_property": ["The learned potential PET-OMat, first guess at the structure, which DFT may not use (16 atoms): 11 s on 4 vCPUs (Intel Xeon).", "The learned potential PET-OMat, screening and relaxations of candidate slabs, 4 runs (at most 96 atoms): from 32 s (1 face) to 3.2 min (13 faces) on 16 vCPUs, summing to 6.1 min.", "r²SCAN relaxation in a fixed cell, 4 runs (spin-polarised, cell with vacuum): from 1.9 min (32 atoms, 25 k-points, 5 steps) to 17 min (64 atoms, 10 k-points, 8 steps) on 16 vCPUs (AMD EPYC), summing to 36 min.", "r²SCAN single point, 7 runs (spin-polarised): from 2.1 min (32 atoms, 49 k-points, cell with vacuum) to 9.2 min (16 atoms, 462 k-points) on 16 vCPUs, summing to 35 min.", "Together these used 20 vCPU-hours.", "These runs were for 4 cuts of its faces together."]}}